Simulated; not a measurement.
{"formula": "Cs2AgErCl6", "space_group": "Fm-3m", "property": "electric field gradients and quadrupole couplings", "method": {"name": "r²SCAN+rVV10", "program": "our DFT code", "known_error": "In our tests on 74 crystals, 83 quadrupole couplings of various elements lay typically 10% from the measured ones, and within 25% four times in five, though small ones can be far off."}, "notes": ["The gradients are for atoms at rest. Vzz is the tensor's principal value of largest size. A coupling is the size of eQVzz/h, for the isotope's tabulated quadrupole moment Q (Stone, IAEA, INDC(NDS)-0833, 2021).", "Any hyperfine field from the 4f moments of Er is left out.", "The remaining notes are on the crystal's structure and ground state.", "Er is calculated as trivalent, with its 4f electrons held in the core, so their moment and levels are left out. Its PAW file is pslibrary's, regenerated with an added f projector that was set by agreement with VASP.", "r²SCAN+rVV10 puts Cu's and Ag's filled d levels too high, so such a compound's gap is typically 1 to 2 eV too narrow, and can close."], "values": {"sites": {"Cs": {"Vzz_1e21_V_per_m2": 0.0}, "Ag": {"Vzz_1e21_V_per_m2": 0.0}, "Er": {"Vzz_1e21_V_per_m2": 0.0}, "Cl": {"Vzz_1e21_V_per_m2": 5.77, "asymmetry": 0.0, "Vzz_axis": "along ⟨100⟩ (along its bonds to Ag and Er)", "isotope": "35Cl", "quadrupole_coupling_size_MHz": 11.4, "highest_NQR_line_MHz": 5.7}}}, "structure": {"cell": {"a": 10.576}, "sites": [["Cs", "8c", 0.25, 0.25, 0.25], ["Ag", "4a", 0, 0, 0], ["Er", "4b", 0.5, 0.5, 0.5], ["Cl", "24e", 0.2551, 0, 0]], "relaxed_in": "r²SCAN+rVV10", "starting_structure": "a calculated one from the Alexandria database"}, "ground_state": {"method": "r²SCAN+rVV10", "program": "our DFT code", "energy_above_hull_meV_per_atom": 0, "magnetic_order_without_4f_moments": "none"}, "notes_on_the_results": {"notes": ["Among the atoms of Cl, Vzz lies along 3 different directions.", "By Löwdin's projections, Cl's p orbital along the axis of Vzz holds 1.78 electrons, and the two across it 1.85 each on average. These counts move charge from anions to cations, so they compare only between sites with like neighbours, and to about 0.03 electron. In our tests an imbalance of under 0.2 electron followed the gradient poorly."]}, "run_times": {"this_property": ["Our DFT code, r²SCAN+rVV10 single point with electric field gradients (10 atoms, 5×5×5 k-mesh): 19 s on 4 vCPUs (Intel Xeon).", "Our DFT code, r²SCAN+rVV10 single point (10 atoms, 5×5×5 k-mesh): 20 s on 4 vCPUs (Intel Xeon).", "Together these used 2.6 vCPU-minutes."]}}